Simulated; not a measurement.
{"formula": "TlEuMo2O8", "space_group": "Pbcn", "property": "Bader charges", "method": {"name": "r²SCAN, with Bader's analysis of the density", "program": "our DFT code", "known_error": "In our tests on over 100 crystals, our DFT code's and VASP's mean charges of an element differed by 0.01 e in the median, and by about 0.3 e at most, in perchlorates, where our DFT code's match a calculation with all the electrons."}, "notes": ["Sites are numbered by element in the order of the structure's list, and are given only where an element's atoms differ by 0.05 e or more.", "A Bader charge is not an oxidation state: in a salt it's usually smaller, and in an alloy it also counts how the atoms share the space.", "Our own script averages the atoms' charges, and gives any maximum of the density on a bond between two like atoms of a non-metal or metalloid to those atoms.", "The values leave out spin–orbit coupling.", "The remaining notes are on the crystal's structure and ground state.", "r²SCAN puts Eu's filled 4f levels too high, which narrows the gap of a compound of divalent Eu or closes it, and its volume can be 5% too small. It also binds trivalent Eu too weakly, by about 0.6 eV for each Eu atom beyond its usual error, in our test against measurement.", "Beside the open 4f shell of trivalent Ce, Eu or Yb, the gap in r²SCAN usually opens at the 4f levels, and was 4 to 8 times too narrow in our tests on five oxides.", "r²SCAN can choose the wrong magnetic order, or give one to a crystal that really has none."], "caution": "The crystal's structure or ground state is in some doubt; see the notes after the results.", "values": {"mean_charges_e": {"Tl": 0.88, "Eu": 2.22, "Mo": 2.74, "O": -1.07}, "charges_of_unlike_sites_e": {"O1": -0.95, "O2": -1.05, "O3": -1.11, "O4": -1.18}, "mean_basin_volumes_Å3": {"Tl": 30.6, "Eu": 14.6, "Mo": 10.0, "O": 15.6}}, "structure": {"cell": {"a": 5.148, "b": 18.705, "c": 8.063}, "sites": [["Tl", "4c", 0, 0.2308, 0.25], ["Eu", "4c", 0, 0.9926, 0.25], ["Mo", "8d", 0.0197, 0.4, 0.5195], ["O", "8d", 0.1077, 0.3146, 0.9736], ["O", "8d", 0.224, 0.4003, 0.3439], ["O", "8d", 0.2378, 0.4086, 0.6922], ["O", "8d", 0.2448, 0.4653, 0.005]], "relaxed_in": "r²SCAN", "starting_structure": "a calculated one from the Materials Project"}, "ground_state": {"method": "r²SCAN", "program": "our DFT code", "energy_above_hull_meV_per_atom": 0, "magnetic_order": "ferromagnetic", "kind_of_order_is_decided_in_this_method": false}, "notes_on_the_results": {"notes": ["The basins leave out 2% of the cell, where the density is under 0.001 electrons per bohr³.", "The remaining notes are on the crystal's structure and ground state.", "Its Eu has a moment of about 6 μB, which marks it as trivalent, or nearly so. The real trivalent ion has no moment in its ground state, since its orbital moment, which is left out here, cancels its spin. r²SCAN also puts its one empty majority-spin 4f level at or just above the Fermi level, which closes any real gap or makes it far too narrow.", "The magnetic order is undecided, since the lowest states are too close to rank with confidence.", "The ground state's band edges weren't searched for again with spin–orbit coupling, so its gap with that may be too wide."]}, "run_times": {"this_property": ["Our DFT code, r²SCAN single point with Bader charges (48 atoms, 64 k-points, spin-polarised): 2.7 min on 16 vCPUs (AMD EPYC)."]}}